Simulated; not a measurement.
{"formula": "CaCu3Ga2", "space_group": "P6/mmm", "property": "Bader charges", "method": {"name": "r²SCAN, with Bader's analysis of the density", "program": "our DFT code", "known_error": "In our tests on over 100 crystals, our DFT code's and VASP's mean charges of an element differed by 0.01 e in the median, and by about 0.3 e at most, in perchlorates, where our DFT code's match a calculation with all the electrons."}, "notes": ["A Bader charge is not an oxidation state: in a salt it's usually smaller, and in an alloy it also counts how the atoms share the space.", "Our own script averages the atoms' charges, and gives any maximum of the density on a bond between two like atoms of a non-metal or metalloid to those atoms.", "Electrons between the atoms, as in an electride, count as an atom's unless the density has a maximum there."], "values": {"mean_charges_e": {"Ca": 1.39, "Cu": -0.38, "Ga": -0.12}, "mean_basin_volumes_Å3": {"Ca": 13.6, "Cu": 16.4, "Ga": 16.4}}, "structure": {"cell": {"a": 5.261, "c": 3.985}, "sites": [["Ca", "1a", 0, 0, 0], ["Cu", "3g", 0.5, 0, 0.5], ["Ga", "2c", "1/3", "2/3", 0]], "relaxed_in": "r²SCAN", "starting_structure": "a calculated one from the Alexandria database"}, "ground_state": {"method": "r²SCAN", "program": "our DFT code", "energy_above_hull_meV_per_atom": 16, "magnetic_order": "none"}, "run_times": {"this_property": ["Our DFT code, r²SCAN single point with Bader charges (6 atoms, 1,300 k-points): 21 s on 4 vCPUs (AMD EPYC)."]}}